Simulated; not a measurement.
{"formula": "Tl6Si2O7", "space_group": "P-3", "property": "electric field gradients and quadrupole couplings", "method": {"name": "r²SCAN", "program": "dft", "known_error": "In our tests on 74 crystals, 83 quadrupole couplings of various elements lay typically 10% from the measured ones, and within 25% four times in five, though small ones can be far off."}, "notes": ["The gradients are for atoms at rest. Vzz is the tensor's principal value of largest size. A coupling is the size of eQVzz/h, for the isotope's tabulated quadrupole moment Q (Stone, IAEA, INDC(NDS)-0833, 2021). A site's number counts its element's sites in the structure's order.", "Spin–orbit coupling is left out, which can move the gradients at and beside Tl. In our tests it moved some heavy elements' by next to nothing, and Bi's in Bi₂Se₃ by over half.", "We haven't compared a gradient at Tl1 and Tl2 with measurement, so the known error doesn't cover it.", "The remaining notes are on the crystal's structure and ground state.", "The gap in r²SCAN is typically 20 to 30% too narrow, by our tests."], "values": {"sites": {"Tl1": {"Vzz_1e21_V_per_m2": -23.2, "asymmetry": 0.24}, "Tl2": {"Vzz_1e21_V_per_m2": -18.7, "asymmetry": 0.55}, "Si1": {"Vzz_1e21_V_per_m2": 3.5, "asymmetry": 0.0}, "Si2": {"Vzz_1e21_V_per_m2": 3.28, "asymmetry": 0.0}, "O1": {"Vzz_1e21_V_per_m2": 8.37, "asymmetry": 0.0, "Vzz_axis": "along c (towards a neighbouring Si)", "isotope": "17O", "quadrupole_coupling_size_MHz": 5.18, "highest_NQR_line_MHz": 1.55}, "O2": {"Vzz_1e21_V_per_m2": 3.43, "asymmetry": 0.26, "Vzz_axis": "towards a neighbouring Si", "isotope": "17O", "quadrupole_coupling_size_MHz": 2.12, "highest_NQR_line_MHz": 0.628}, "O3": {"Vzz_1e21_V_per_m2": 3.58, "asymmetry": 0.42, "Vzz_axis": "towards a neighbouring Si", "isotope": "17O", "quadrupole_coupling_size_MHz": 2.21, "highest_NQR_line_MHz": 0.643}}}, "structure": {"cell": {"a": 9.735, "c": 7.924}, "sites": [["Tl", "6g", 0.0366, 0.3525, 0.1317], ["Tl", "6g", 0.0527, 0.3597, 0.6204], ["Si", "2d", "1/3", "2/3", 0.3333], ["Si", "2d", "1/3", "2/3", 0.9156], ["O", "2d", "1/3", "2/3", 0.1243], ["O", "6g", 0.1489, 0.5549, 0.3887], ["O", "6g", 0.1496, 0.5522, 0.8593]], "relaxed_in": "r²SCAN", "starting_structure": "a calculated one from the Materials Project"}, "ground_state": {"method": "r²SCAN", "program": "dft", "energy_above_hull_meV_per_atom": 0, "magnetic_order": "none"}, "notes_on_the_results": {"notes": ["By Löwdin's projections, O1's p orbital along the axis of Vzz holds 1.60 electrons, and the two across it 1.80 each on average; O2's p orbital along the axis of Vzz holds 1.63 electrons, and the two across it 1.72 each on average; O3's p orbital along the axis of Vzz holds 1.62 electrons, and the two across it 1.72 each on average. These counts move charge from anions to cations, so they compare only between sites with like neighbours, and to about 0.03 electron. In our tests such counts followed large changes of a gradient, but not always those of about 10%."]}, "run_times": {"this_property": ["r²SCAN single point with electric field gradients (30 atoms, 80 k-points): 14 s on 16 vCPUs (AMD EPYC).", "r²SCAN single point (30 atoms, 80 k-points): 22 s on 16 vCPUs (AMD EPYC).", "Together these used 9.6 vCPU-minutes."]}}